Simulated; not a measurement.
{"formula": "GdAcO3", "space_group": "Pnma", "property": "Bader charges", "method": {"name": "r²SCAN, with Bader's analysis of the density", "program": "our DFT code", "known_error": "In our tests on over 100 crystals, our DFT code's and VASP's mean charges of an element differed by 0.01 e in the median, and by about 0.3 e at most, in perchlorates, where our DFT code's match a calculation with all the electrons."}, "notes": ["A Bader charge is not an oxidation state: in a salt it's usually smaller, and in an alloy it also counts how the atoms share the space.", "Our own script averages the atoms' charges, and gives any maximum of the density on a bond between two like atoms of a non-metal or metalloid to those atoms.", "The values leave out spin–orbit coupling.", "The remaining notes are on the crystal's structure and ground state.", "The gap in r²SCAN is typically 20 to 30% too narrow, by our tests.", "r²SCAN can choose the wrong magnetic order, or give one to a crystal that really has none."], "caution": "The crystal's structure or ground state is in some doubt; see the notes after the results.", "structure": {"cell": {"a": 6.252, "b": 8.724, "c": 6.063}, "sites": [["Gd", "4a", 0, 0, 0], ["Ac", "4c", 0.0491, 0.25, 0.4851], ["O", "4c", 0.4457, 0.25, 0.622], ["O", "8d", 0.1972, 0.5656, 0.696]], "relaxed_in": "r²SCAN", "starting_structure": "a calculated one from the Open Quantum Materials Database"}, "values": {"mean_charges_e": {"Gd": 2.1, "Ac": 2.23, "O": -1.44}, "mean_basin_volumes_Å3": {"Gd": 14.3, "Ac": 22.2, "O": 15.4}}, "ground_state": {"method": "r²SCAN", "program": "our DFT code", "energy_above_hull_meV_per_atom": 8, "magnetic_order": "antiferromagnetic", "kind_of_order_is_decided_in_this_method": false}, "notes_on_the_results": {"notes": ["The remaining notes are on the crystal's structure and ground state.", "The magnetic order is undecided, since the lowest states are too close to rank with confidence.", "The gap depends on the order: in r²SCAN and on the same k-points, another state, with a net moment of 3.5 μB per formula unit, has a gap that is 0.26 eV narrower."]}, "run_times": {"this_property": ["Our DFT code, r²SCAN single point with Bader charges (20 atoms, 120 k-points, spin-polarised): 82 s on 16 vCPUs (Intel Xeon)."]}}